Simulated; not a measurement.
{"formula": "Pd3Au13", "space_group": "Amm2", "property": "Bader charges", "method": {"name": "r²SCAN, with Bader's analysis of the density", "program": "our DFT code", "known_error": "In our tests on over 100 crystals, our DFT code's and VASP's mean charges of an element differed by 0.01 e in the median, and by about 0.3 e at most, in perchlorates, where our DFT code's match a calculation with all the electrons."}, "notes": ["A Bader charge is not an oxidation state: in a salt it's usually smaller, and in an alloy it also counts how the atoms share the space.", "Our own script averages the atoms' charges, and gives any maximum of the density on a bond between two like atoms of a non-metal or metalloid to those atoms.", "Electrons between the atoms, as in an electride, count as an atom's unless the density has a maximum there.", "The values leave out spin–orbit coupling."], "structure": {"cell": {"a": 8.164, "b": 8.043, "c": 8.286}, "sites": [["Pd", "2a", 0, 0, 0], ["Pd", "4c", 0.2502, 0, 0.2523], ["Au", "2a", 0, 0, 0.4985], ["Au", "2b", 0.5, 0, 0.0049], ["Au", "2b", 0.5, 0, 0.5001], ["Au", "4c", 0.2475, 0, 0.7522], ["Au", "4d", 0, 0.2447, 0.2498], ["Au", "4e", 0.5, 0.2477, 0.2523], ["Au", "8f", 0.2475, 0.2475, 0.002]], "relaxed_in": "r²SCAN", "starting_structure": "a calculated one from the Alexandria database"}, "values": {"mean_charges_e": {"Pd": 0.07, "Au": -0.02}, "mean_basin_volumes_Å3": {"Pd": 15.4, "Au": 17.4}}, "ground_state": {"method": "r²SCAN", "program": "our DFT code", "energy_above_hull_meV_per_atom": 6, "magnetic_order": "none"}, "run_times": {"this_property": ["Our DFT code, r²SCAN single point with Bader charges (16 atoms, 360 k-points): 77 s on 16 vCPUs (Intel Xeon)."]}}